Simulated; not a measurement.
{"formula": "C12H8CuMo3N4O11", "space_group": "P-1", "property": "electric field gradients and quadrupole couplings", "method": {"name": "r²SCAN+rVV10", "program": "dft", "known_error": "In our tests on 74 crystals, none a known magnet or with a U, 83 quadrupole couplings lay typically 10% from the measured ones, but small ones can be far off, and in four salts with nearly degenerate d orbitals Fe's Mössbauer splittings were mostly 1.6 to 3 times too large."}, "notes": ["The gradients are for atoms at rest. Vzz is the tensor's principal value of largest size. A coupling is the size of eQVzz/h, for the isotope's tabulated quadrupole moment Q (Stone, IAEA, INDC(NDS)-0833, 2021). A site's number counts its element's sites in the structure's order.", "The gradients are those of the magnetic state, whose order, uneven filling of the orbitals or slight distortion can give a site a gradient or an asymmetry that the structure's symmetry forbids. Where it makes a site's atoms differ, the largest is given. An NQR line leaves out the hyperfine field of that order, which would split it.", "Our tests had no ²H, and no ¹⁴N in a molecule. Where water or a CH₃, NH₃ or NH₄ group turns, a measured coupling is an average, and can be far smaller.", "The remaining notes are on the crystal's structure and ground state.", "r²SCAN binds monovalent Cu in oxides too weakly against divalent Cu and the metal, by about 0.1 eV for each Cu atom in our test against measurement. So it makes Cu₂O unstable against CuO and Cu, though the real one is stable.", "Without a U, the gap in r²SCAN+rVV10 of a compound with moments on an open d shell can be several times too narrow.", "r²SCAN+rVV10 can choose the wrong magnetic order, or give one to a crystal that really has none."], "caution": "Some of these results are doubtful; see the notes after them.", "structure": {"cell": {"a": 8.21, "b": 9.035, "c": 13.191, "alpha": 109.46, "beta": 93.36, "gamma": 110.21}, "sites": [["Cu", "2i", 0.0456, 0.082, 0.3169], ["Mo", "2i", 0.0456, 0.2719, 0.6097], ["Mo", "2i", 0.0482, 0.3335, 0.9411], ["Mo", "2i", 0.0973, 0.4006, 0.1984], ["C", "2i", 0.3, 0.0794, 0.8253], ["C", "2i", 0.3119, 0.0473, 0.6449], ["C", "2i", 0.3315, 0.6877, 0.6623], ["C", "2i", 0.3677, 0.1876, 0.2408], ["C", "2i", 0.3963, 0.7576, 0.8635], ["C", "2i", 0.3962, 0.6789, 0.5667], ["C", "2i", 0.4223, 0.26, 0.4283], ["C", "2i", 0.4173, 0.8391, 0.2276], ["C", "2i", 0.4272, 0.8055, 0.0351], ["C", "2i", 0.452, 0.7508, 0.7605], ["C", "2i", 0.4841, 0.1467, 0.8541], ["C", "2i", 0.4949, 0.1111, 0.667], ["O", "2i", 0.0194, 0.2713, 0.4779], ["O", "2i", 0.0244, 0.2409, 0.2516], ["O", "2i", 0.0363, 0.5721, 0.3018], ["O", "2i", 0.0532, 0.8607, 0.1674], ["O", "2i", 0.0616, 0.5293, 0.0958], ["O", "2i", 0.0738, 0.9386, 0.3966], ["O", "2i", 0.0817, 0.2512, 0.0535], ["O", "2i", 0.2568, 0.4154, 0.92], ["O", "2i", 0.2664, 0.3332, 0.6568], ["O", "2i", 0.3189, 0.4901, 0.2429], ["O", "2i", 0.479, 0.191, 0.0459], ["N", "2i", 0.2172, 0.0301, 0.7224], ["N", "2i", 0.2394, 0.7268, 0.8876], ["N", "2i", 0.2594, 0.759, 0.998], ["N", "2i", 0.3072, 0.1905, 0.3328], ["H", "2i", 0.1906, 0.6479, 0.6606], ["H", "2i", 0.217, 0.0611, 0.8846], ["H", "2i", 0.2373, 0.0078, 0.5635], ["H", "2i", 0.2693, 0.1315, 0.166], ["H", "2i", 0.2748, 0.791, 0.2087], ["H", "2i", 0.3065, 0.6247, 0.4883], ["H", "2i", 0.3669, 0.2655, 0.5015], ["H", "2i", 0.4323, 0.8772, 0.3977]], "relaxed_in": "r²SCAN+rVV10", "starting_structure": "a measured one from the Crystallography Open Database"}, "values": {"sites": {"Cu": {"Vzz_1e21_V_per_m2": -14.3, "asymmetry": 0.36, "Vzz_axis": "at 88° to its shortest bond (to O)", "isotope": "63Cu", "quadrupole_coupling_size_MHz": 75.9, "highest_NQR_line_MHz": 38.8}, "Mo1": {"Vzz_1e21_V_per_m2": -1.84, "asymmetry": 0.56, "isotope": "95Mo", "quadrupole_coupling_size_MHz": 0.978, "highest_NQR_line_MHz": 0.278}, "Mo2": {"Vzz_1e21_V_per_m2": 9.26, "asymmetry": 0.37, "isotope": "95Mo", "quadrupole_coupling_size_MHz": 4.92, "highest_NQR_line_MHz": 1.44}, "Mo3": {"Vzz_1e21_V_per_m2": 9.28, "asymmetry": 0.35, "isotope": "95Mo", "quadrupole_coupling_size_MHz": 4.94, "highest_NQR_line_MHz": 1.45}, "C1": {"Vzz_1e21_V_per_m2": 3.07, "asymmetry": 0.78}, "C2": {"Vzz_1e21_V_per_m2": 3.57, "asymmetry": 0.82}, "C3": {"Vzz_1e21_V_per_m2": 4.06, "asymmetry": 0.2}, "C4": {"Vzz_1e21_V_per_m2": 3.21, "asymmetry": 0.77}, "C5": {"Vzz_1e21_V_per_m2": -3.13, "asymmetry": 0.6}, "C6": {"Vzz_1e21_V_per_m2": 2.99, "asymmetry": 0.03}, "C7": {"Vzz_1e21_V_per_m2": 3.39, "asymmetry": 0.89}, "C8": {"Vzz_1e21_V_per_m2": 4.29, "asymmetry": 0.27}, "C9": {"Vzz_1e21_V_per_m2": -3.18, "asymmetry": 0.55}, "C10": {"Vzz_1e21_V_per_m2": -1.86, "asymmetry": 0.73}, "C11": {"Vzz_1e21_V_per_m2": -1.78, "asymmetry": 0.64}, "C12": {"Vzz_1e21_V_per_m2": 2.73, "asymmetry": 0.15}, "O1": {"Vzz_1e21_V_per_m2": -2.89, "asymmetry": 0.2, "isotope": "17O", "quadrupole_coupling_size_MHz": 1.79, "highest_NQR_line_MHz": 0.533}, "O2": {"Vzz_1e21_V_per_m2": -5.57, "asymmetry": 0.31, "isotope": "17O", "quadrupole_coupling_size_MHz": 3.45, "highest_NQR_line_MHz": 1.02}, "O3": {"Vzz_1e21_V_per_m2": 6.03, "asymmetry": 0.15, "isotope": "17O", "quadrupole_coupling_size_MHz": 3.73, "highest_NQR_line_MHz": 1.11}, "O4": {"Vzz_1e21_V_per_m2": 4.07, "asymmetry": 0.94, "isotope": "17O", "quadrupole_coupling_size_MHz": 2.52, "highest_NQR_line_MHz": 0.673}, "O5": {"Vzz_1e21_V_per_m2": 5.39, "asymmetry": 0.55, "isotope": "17O", "quadrupole_coupling_size_MHz": 3.34, "highest_NQR_line_MHz": 0.952}, "O6": {"Vzz_1e21_V_per_m2": 3.98, "asymmetry": 0.29, "isotope": "17O", "quadrupole_coupling_size_MHz": 2.47, "highest_NQR_line_MHz": 0.728}, "O7": {"Vzz_1e21_V_per_m2": -4.1, "asymmetry": 0.61, "isotope": "17O", "quadrupole_coupling_size_MHz": 2.54, "highest_NQR_line_MHz": 0.716}, "O8": {"Vzz_1e21_V_per_m2": 2.91, "asymmetry": 0.47, "isotope": "17O", "quadrupole_coupling_size_MHz": 1.8, "highest_NQR_line_MHz": 0.52}, "O9": {"Vzz_1e21_V_per_m2": 2.28, "asymmetry": 0.84, "isotope": "17O", "quadrupole_coupling_size_MHz": 1.41, "highest_NQR_line_MHz": 0.384}, "O10": {"Vzz_1e21_V_per_m2": 2.12, "asymmetry": 0.88, "isotope": "17O", "quadrupole_coupling_size_MHz": 1.31, "highest_NQR_line_MHz": 0.354}, "O11": {"Vzz_1e21_V_per_m2": 13.6, "asymmetry": 0.09, "isotope": "17O", "quadrupole_coupling_size_MHz": 8.42, "highest_NQR_line_MHz": 2.52}, "N1": {"Vzz_1e21_V_per_m2": -5.58, "asymmetry": 0.04, "isotope": "14N", "quadrupole_coupling_size_MHz": 2.76, "highest_NQR_line_MHz": 2.1}, "N2": {"Vzz_1e21_V_per_m2": -7.91, "asymmetry": 0.71, "isotope": "14N", "quadrupole_coupling_size_MHz": 3.91, "highest_NQR_line_MHz": 3.62}, "N3": {"Vzz_1e21_V_per_m2": -8.01, "asymmetry": 0.74, "isotope": "14N", "quadrupole_coupling_size_MHz": 3.96, "highest_NQR_line_MHz": 3.7}, "N4": {"Vzz_1e21_V_per_m2": -5.78, "asymmetry": 0.09, "isotope": "14N", "quadrupole_coupling_size_MHz": 2.86, "highest_NQR_line_MHz": 2.2}, "H1": {"Vzz_1e21_V_per_m2": 2.76, "asymmetry": 0.04, "isotope": "2H", "quadrupole_coupling_size_MHz": 0.191, "highest_NQR_line_MHz": 0.145}, "H2": {"Vzz_1e21_V_per_m2": 2.75, "asymmetry": 0.08, "isotope": "2H", "quadrupole_coupling_size_MHz": 0.19, "highest_NQR_line_MHz": 0.146}, "H3": {"Vzz_1e21_V_per_m2": 2.72, "asymmetry": 0.07, "isotope": "2H", "quadrupole_coupling_size_MHz": 0.188, "highest_NQR_line_MHz": 0.144}, "H4": {"Vzz_1e21_V_per_m2": 2.73, "asymmetry": 0.09, "isotope": "2H", "quadrupole_coupling_size_MHz": 0.189, "highest_NQR_line_MHz": 0.146}, "H5": {"Vzz_1e21_V_per_m2": 2.82, "asymmetry": 0.07, "isotope": "2H", "quadrupole_coupling_size_MHz": 0.195, "highest_NQR_line_MHz": 0.15}, "H6": {"Vzz_1e21_V_per_m2": 2.83, "asymmetry": 0.05, "isotope": "2H", "quadrupole_coupling_size_MHz": 0.196, "highest_NQR_line_MHz": 0.149}, "H7": {"Vzz_1e21_V_per_m2": 2.66, "asymmetry": 0.07, "isotope": "2H", "quadrupole_coupling_size_MHz": 0.184, "highest_NQR_line_MHz": 0.141}, "H8": {"Vzz_1e21_V_per_m2": 2.91, "asymmetry": 0.06, "isotope": "2H", "quadrupole_coupling_size_MHz": 0.201, "highest_NQR_line_MHz": 0.154}}}, "ground_state": {"method": "r²SCAN+rVV10", "program": "dft", "energy_above_hull_meV_per_atom": 223, "magnetic_order": "antiferromagnetic"}, "notes_on_the_results": {"notes": ["By Löwdin's projections, Cu's d orbitals hold 9.26 electrons, and dxy + dx²−y² − (dxz + dyz)/2 − dz² is −0.58, with z along the axis of Vzz. These counts move charge from anions to cations, so they compare only between sites with like neighbours, and to about 0.03 electron. A positive imbalance makes Vzz more positive, but uneven p orbitals, which aren't counted, often outweigh it.", "Where the asymmetry is near 1, Vzz's sign and axis say little."]}, "run_times": {"this_property": ["r²SCAN+rVV10 single point with electric field gradients (78 atoms, 60 k-points, spin-polarised): 9.4 min on 16 vCPUs (AMD EPYC).", "r²SCAN+rVV10 single point (78 atoms, 60 k-points, spin-polarised): 12 min on 16 vCPUs (AMD EPYC).", "Together these used 5.6 vCPU-hours."]}}